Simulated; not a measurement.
{"formula": "Ba2ZnSi2S7", "space_group": "C2/c", "property": "refractive index and optical absorption", "method": {"name": "r²SCAN+rVV10 by independent particles, moved to HSE06's gap, without excitons, local fields, phonons or spin–orbit coupling", "program": "dft", "known_error": "In our tests on 54 crystals with direct gaps over 1.2 eV, it missed the refractive index measured below the gap by 3% on average, while Abbe numbers were about a quarter too high, and absorption near the edge was often only half the measured."}, "notes": ["The onsets share the error of HSE06's gap. In our tests on 150 semiconductors to which it gave 1 to 4 eV, HSE06 missed the measured gap by 0.3 eV on average, and was up to about 1 eV too narrow in ionic ones.", "The remaining notes are on the crystal's structure and ground state.", "The gap in r²SCAN+rVV10 is typically 20 to 30% too narrow, by our tests."], "structure": {"cell": {"a": 10.141, "b": 12.705, "c": 10.111, "beta": 112.51}, "sites": [["Ba", "8f", 0.2281, 0.0471, 0.4706], ["Zn", "4e", 0, 0.744, 0.25], ["Si", "8f", 0.1163, 0.2892, 0.1341], ["S", "4e", 0, 0.369, 0.25], ["S", "8f", 0.0241, 0.3694, 0.9356], ["S", "8f", 0.107, 0.1264, 0.1351], ["S", "8f", 0.1795, 0.143, 0.751]], "relaxed_in": "r²SCAN+rVV10", "starting_structure": "a guess, made by putting other elements into another crystal's structure, and relaxing or resizing it with learned potentials"}, "values": {"refractive_index_at_long_wavelengths": 2.15, "electronic_permittivity": 4.64, "refractive_index_at_589_nm": 2.23, "refractive_index_at_589_nm_by_polarisation": {"at 34° from a": 2.21, "at 11° from c": 2.23, "along b": 2.24}, "birefringence_at_long_wavelengths": 0.03, "birefringence_at_589_nm": 0.03, "abbe_number": 23, "onset_of_direct_absorption_at_1_per_μm_eV": 4.31, "onset_above_band_gap_eV": 0.41, "onset_of_direct_absorption_at_10_per_μm_eV": 4.72, "direct_absorption_at_589_nm_per_μm": 0, "efficiency_of_an_ideal_solar_cell_0.5_μm_thick_by_direct_absorption_percent": 0.0}, "ground_state": {"method": "r²SCAN+rVV10", "program": "dft", "energy_above_hull_meV_per_atom": 12, "magnetic_order": "none"}, "notes_on_the_results": {"notes": ["Every transition is moved up by 0.75 eV, which makes the least direct gap 3.94 eV, as in HSE06. The band gap in HSE06 is 3.90 eV, and without phonons nothing is absorbed between the two.", "The transition across r²SCAN+rVV10's least direct gap, at Γ, is weak: its Kane energy 2|p|²/m is 0.25 eV, as a mean over polarisations. The first transition at that point whose mean Kane energy is 1 eV or more lies 0.88 eV higher.", "Direct absorption that is under 1 per μm, but can still matter in a thick piece, begins at the least direct gap of 3.94 eV.", "Some polarisation reaches 1 per μm at 4.13 eV, and at 4.42 eV all of them do, a spread of 0.28 eV. The first polarisation lies perpendicular to the ab plane and the last along b, 90° apart.", "Up to 11 eV, the mean ε₂, smoothed, has a peak of 8.8 at 7.6 eV."]}, "run_times": {"this_property": ["HSE06 single point with band energies (24 atoms, 12 k-points, bands at 3 k-points): 32 s on 16 vCPUs (AMD EPYC).", "r²SCAN+rVV10 single point with independent-particle optics, 2 runs (24 atoms, 32 k-points): 24 s (1 k-point for the optics, 68 empty bands) and 4.2 min (130 empty bands) on 16 vCPUs (AMD EPYC).", "Together these used 82 vCPU-minutes."]}}